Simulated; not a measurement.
{"material": "amorphous SiO₂/largely crystalline HfO₂ with an oxide layer of 75% Sr and 25% B", "family": "dipole layers between amorphous silica and largely crystalline hafnia", "design": {"dopant": "B", "codopant": "Sr", "share": 75}, "added_cations_1e14_per_cm2": {"B": 1.81, "Sr": 5.44}, "method": "Learned potentials made this structure. NEP89 quenched the two films, and PET-MAD relaxed them, and then, with every mass set to 25 u, melted the middle of the stack at 5000 K, held it at 3200 K for 4.5 ps, cooled it to 1400 K in 9 ps and then to 100 K, and relaxed it. r²SCAN at 500 eV (PAW, Γ point, dipole correction) then relaxed it for up to 12 steps, towards 0.12 eV/Å. Atoms tagged 0 stayed where the potentials put them, and those tagged 2 moved as one body. The undoped stacks' and crystalline oxides' values were calculated beforehand in the DFT code, with the same PAW files. A threshold shift is the vacuum step of a blank, which is the same stack with a layer of HfO₂, less this stack's.", "check_against_measurements": "This method missed its check: for six elements, differences between mean shifts were 0.32 V off, where 0.25 was allowed and predicting no change gives 0.44. That supports a large change's direction, and not its size. The other quantities are unchecked. No measured shift was compared for B. Measured with Sr alone, in other stacks: the most negative of five caps of unknown dose (Kirsch et al., Applied Physics Letters, 2008), whose shifts were 0.25 to 0.6 V in size (Sivasubramani et al., VLSI Symposium 2007).", "limits": "There is no silicon channel, gate metal or fixed charge, and the layer was put at the interface by hand. The potentials have no explicit long-range electrostatics. PET-MAD's energies favour large dipoles more than r²SCAN's do, so it probably exaggerates differences between layers. The slab's free faces can set its gap. The melt's height is fixed by an assumed volume for each oxide, which the added thickness mostly repeats.", "note": "This is one small glass. Its step scatters from glass to glass by 0.6 to 1.2 V, depending on the layer, so only the mean of many is a prediction. A state's shares are as the DFT code divides it among the atoms, and another division would give other shares.", "zero_of_the_shifts": "The blank only adds HfO₂ to HfO₂, which should shift nothing, yet its vacuum step lies 0.26 ± 0.05 V from that of the stack with no layer, for an unknown cause. So the zero of these shifts is unsure by about that much, and those from the blank were mostly more negative than the measured ones.", "threshold_shift_of_all_cells_V": {"mean": -0.932, "standard_error": 0.089, "cells": 127, "mean_from_the_stack_with_no_layer": -0.661}, "r2SCAN": {"vacuum_step_hafnia_less_silica_eV": -0.35, "slab_gap_eV": 3.897, "highest_filled_state_shares": {"O": 0.94, "Si": 0.0, "Hf": 0.04, "Sr": 0.01, "B": 0.0}, "lowest_empty_state_shares": {"O": 0.66, "Si": 0.26, "Hf": 0.01, "Sr": 0.07, "B": 0.0}, "threshold_shift_V": -1.472, "largest_force_left_eV_per_angstrom": 0.068, "dopants": {"B": {"effective_coordination_number": 2.89, "oxygen_bond_angstrom": 1.368, "share_of_its_oxygens_on_Si": 0.33, "share_of_its_oxygens_on_Hf": 0.67}, "Sr": {"effective_coordination_number": 4.9, "oxygen_bond_angstrom": 2.517, "share_of_its_oxygens_on_Si": 0.46, "share_of_its_oxygens_on_Hf": 0.68}}, "Si_O_Si_bridges": 42, "oxygens_on_one_Si": 13, "O_O_bonds": 0}, "structure_from_the_learned_potentials": {"cell_angstrom": [10.5, 10.5, 29.0], "elements": "O O Si O O O O O O Si Si Si Si O O Si O Si O O O Si Si O O Si O O Si O O O O Si O Si Si O O Si O O O O O O O O Si O O O Si O O O O Si Si Si Si O Si Si O O O O O Si O O Hf O O Hf O Hf Hf O O O Hf Hf O O Hf O Hf O Hf O O O Hf O Hf O O O O O Hf O O O O O O O O O O O O O O O O Hf O O Hf Hf O O O Hf O O Hf Hf O O O Hf O O Hf Hf O Hf Hf Hf O O Sr B O Sr O Sr Sr Sr O O O O O Sr B", "tags": "11001001010010001110111011101010100111100110100101100101011000010011101021212121212121112222221211111221222211121111211111121122221122221221212211111111111111111", "positions_angstrom": [[6.82, 5.357, 11.726], [4.438, 8.629, 10.041], [0.344, 5.976, 6.352], [9.718, 9.804, 5.541], [0.17, 4.864, 15.17], [4.152, 6.838, 8.039], [7.251, 0.693, 5.425], [9.103, 4.198, 11.464], [0.529, 8.757, 7.66], [6.991, 8.902, 13.266], [0.458, 9.596, 9.032], [3.5, 6.407, 6.612], [5.193, 4.292, 19.792], [6.832, 5.11, 6.902], [0.654, 3.058, 8.084], [5.507, 4.121, 6.771], [6.951, 10.458, 9.855], [9.415, 8.374, 11.374], [7.882, 5.483, 9.317], [6.113, 8.684, 8.045], [3.181, 1.692, 8.007], [4.018, 2.687, 9.088], [5.904, 6.209, 12.725], [4.323, 5.068, 6.155], [0.402, 8.263, 12.087], [1.576, 9.318, 11.64], [6.822, 7.271, 13.574], [5.189, 3.599, 8.279], [1.655, 1.954, 8.67], [5.562, 2.706, 5.899], [4.713, 6.961, 11.973], [8.28, 10.356, 7.628], [7.01, 9.597, 14.695], [6.818, 10.139, 8.312], [4.544, 0.043, 5.509], [1.746, 1.22, 13.253], [3.718, 4.743, 13.922], [5.653, 9.342, 12.404], [9.662, 9.168, 9.969], [5.759, 1.071, 6.062], [3.595, 9.379, 7.659], [5.303, 5.228, 13.868], [3.234, 1.516, 12.608], [9.48, 6.137, 7.282], [0.985, 2.623, 13.55], [8.721, 3.647, 7.633], [3.735, 7.748, 5.65], [1.704, 9.256, 10.023], [0.486, 8.895, 6.025], [2.455, 2.894, 9.822], [9.001, 6.816, 11.248], [1.92, 6.02, 6.83], [4.563, 8.34, 8.463], [4.79, 2.43, 10.528], [1.916, 9.595, 5.581], [6.213, 4.581, 16.26], [0.292, 7.362, 5.456], [4.47, 8.53, 11.627], [4.271, 2.653, 12.095], [8.717, 0.44, 6.157], [3.476, 9.358, 6.031], [0.119, 4.393, 5.874], [10.071, 3.192, 6.868], [8.248, 5.404, 10.892], [9.642, 1.796, 6.155], [0.574, 0.648, 8.656], [3.033, 8.966, 12.228], [1.056, 0.279, 12.106], [3.505, 4.121, 12.389], [8.234, 5.179, 7.769], [8.286, 9.117, 12.283], [5.866, 0.78, 7.658], [6.673, 5.831, 22.048], [1.444, 2.38, 19.216], [4.924, 6.945, 21.757], [1.55, 4.4, 19.4], [6.671, 4.458, 23.52], [3.355, 1.867, 18.48], [1.425, 3.168, 23.148], [2.995, 8.528, 18.909], [3.174, 4.459, 23.519], [8.605, 2.685, 18.612], [8.424, 8.418, 23.144], [1.199, 9.424, 19.473], [1.426, 9.673, 21.561], [1.984, 0.448, 14.644], [8.265, 4.513, 19.362], [3.201, 0.378, 19.914], [3.172, 5.831, 22.046], [3.173, 9.708, 23.52], [10.174, 0.585, 22.044], [10.174, 4.461, 23.521], [3.174, 2.018, 23.575], [6.674, 7.268, 23.573], [3.615, 6.77, 18.24], [1.425, 4.422, 21.564], [8.471, 0.574, 15.28], [2.399, 2.0, 16.788], [5.585, 2.495, 12.993], [6.367, 3.163, 19.473], [4.857, 0.444, 17.844], [8.422, 4.423, 21.565], [8.424, 3.167, 23.148], [0.402, 3.764, 17.546], [10.174, 2.02, 23.572], [3.173, 7.267, 23.571], [4.924, 1.696, 21.758], [10.174, 7.271, 23.572], [8.427, 0.308, 17.587], [8.334, 1.577, 13.641], [1.823, 5.826, 17.832], [8.422, 9.672, 21.56], [6.56, 0.214, 19.779], [10.226, 0.392, 19.874], [3.709, 3.455, 19.634], [3.156, 5.815, 19.978], [8.423, 6.947, 21.757], [2.404, 8.221, 15.083], [4.924, 2.851, 17.317], [0.914, 9.374, 15.784], [3.218, 3.665, 14.975], [3.958, 6.789, 16.154], [10.431, 5.819, 16.966], [6.673, 0.582, 22.048], [0.031, 7.673, 16.443], [0.915, 10.295, 17.609], [10.173, 9.711, 23.514], [1.425, 8.418, 23.144], [4.923, 9.669, 21.563], [1.425, 1.699, 21.757], [6.823, 1.548, 18.081], [10.29, 1.605, 18.136], [4.925, 4.42, 21.562], [6.674, 2.018, 23.574], [6.674, 9.709, 23.519], [4.924, 8.415, 23.146], [10.181, 5.125, 19.862], [8.423, 1.699, 21.756], [3.173, 0.582, 22.048], [1.132, 3.046, 15.644], [1.423, 6.948, 21.756], [4.825, 9.621, 19.374], [10.173, 5.833, 22.048], [4.925, 3.167, 23.146], [2.844, 6.12, 14.09], [4.939, 5.054, 18.196], [7.46, 1.574, 11.384], [5.351, 4.141, 17.162], [6.503, 5.495, 20.009], [0.625, 4.874, 12.673], [6.881, 1.719, 16.053], [8.394, 8.968, 19.269], [6.52, 6.94, 16.421], [7.321, 3.556, 14.385], [5.482, 7.955, 18.451], [0.002, 8.011, 19.435], [8.52, 5.712, 17.73], [9.844, 9.722, 14.775], [10.097, 1.778, 16.04], [4.457, 1.344, 15.264], [3.058, 7.066, 15.139]]}, "structure_after_r2SCAN": {"cell_angstrom": [10.5, 10.5, 29.0], "elements": "O O Si O O O O O O Si Si Si Si O O Si O Si O O O Si Si O O Si O O Si O O O O Si O Si Si O O Si O O O O O O O O Si O O O Si O O O O Si Si Si Si O Si Si O O O O O Si O O Hf O O Hf O Hf Hf O O O Hf Hf O O Hf O Hf O Hf O O O Hf O Hf O O O O O Hf O O O O O O O O O O O O O O O O Hf O O Hf Hf O O O Hf O O Hf Hf O O O Hf O O Hf Hf O Hf Hf Hf O O Sr B O Sr O Sr Sr Sr O O O O O Sr B", "tags": "11001001010010001110111011101010100111100110100101100101011000010011101021212121212121112222221211111221222211121111211111121122221122221221212211111111111111111", "positions_angstrom": [[7.086, 5.208, 11.762], [4.483, 8.599, 10.036], [0.344, 5.976, 6.352], [9.718, 9.804, 5.541], [0.411, 4.664, 15.004], [4.152, 6.838, 8.039], [7.251, 0.693, 5.425], [9.354, 4.104, 11.252], [0.529, 8.757, 7.66], [7.069, 8.8, 13.224], [0.458, 9.596, 9.032], [3.5, 6.407, 6.612], [5.497, 4.031, 19.562], [6.832, 5.11, 6.902], [0.654, 3.058, 8.084], [5.507, 4.121, 6.771], [6.967, 10.426, 9.851], [9.495, 8.31, 11.342], [7.891, 5.468, 9.308], [6.113, 8.684, 8.045], [3.168, 1.696, 7.927], [4.043, 2.627, 9.041], [6.098, 6.077, 12.672], [4.323, 5.068, 6.155], [0.476, 8.217, 12.037], [1.686, 9.192, 11.542], [6.957, 7.168, 13.538], [5.189, 3.599, 8.279], [1.668, 1.948, 8.645], [5.562, 2.706, 5.899], [4.938, 6.809, 11.842], [8.28, 10.356, 7.628], [7.161, 9.54, 14.617], [6.818, 10.139, 8.312], [4.544, 0.043, 5.509], [2.021, 1.056, 13.106], [3.952, 4.554, 13.811], [5.684, 9.21, 12.438], [9.684, 9.184, 9.97], [5.759, 1.071, 6.062], [3.595, 9.379, 7.659], [5.519, 5.059, 13.78], [3.542, 1.312, 12.527], [9.48, 6.137, 7.282], [1.286, 2.464, 13.401], [8.721, 3.647, 7.633], [3.735, 7.748, 5.65], [1.743, 9.14, 9.922], [0.486, 8.895, 6.025], [2.493, 2.843, 9.804], [9.154, 6.748, 11.149], [1.92, 6.02, 6.83], [4.563, 8.34, 8.463], [4.875, 2.262, 10.388], [1.916, 9.595, 5.581], [6.546, 4.332, 16.091], [0.292, 7.362, 5.456], [4.563, 8.378, 11.607], [4.535, 2.474, 11.986], [8.717, 0.44, 6.157], [3.476, 9.358, 6.031], [0.119, 4.393, 5.874], [10.071, 3.192, 6.868], [8.433, 5.324, 10.828], [9.642, 1.796, 6.155], [0.574, 0.648, 8.656], [3.085, 8.704, 12.166], [1.283, 0.213, 11.921], [3.76, 3.93, 12.279], [8.234, 5.179, 7.769], [8.323, 9.011, 12.203], [5.866, 0.78, 7.658], [6.998, 5.534, 21.81], [1.754, 2.118, 19.012], [5.249, 6.648, 21.52], [1.877, 4.137, 19.173], [6.997, 4.161, 23.283], [3.669, 1.601, 18.248], [1.75, 2.87, 22.911], [3.33, 8.27, 18.691], [3.5, 4.161, 23.281], [8.944, 2.428, 18.387], [8.749, 8.121, 22.906], [1.525, 9.122, 19.236], [1.752, 9.376, 21.324], [2.223, 0.191, 14.436], [8.583, 4.241, 19.144], [3.52, 0.108, 19.674], [3.498, 5.534, 21.808], [3.498, 9.411, 23.282], [10.499, 0.288, 21.806], [10.499, 4.164, 23.283], [3.499, 1.72, 23.337], [6.999, 6.97, 23.335], [3.939, 6.513, 18.022], [1.75, 4.125, 21.327], [8.783, 0.412, 15.089], [2.672, 1.719, 16.586], [5.9, 2.34, 12.798], [6.674, 2.898, 19.23], [5.19, 0.185, 17.607], [8.747, 4.126, 21.328], [8.749, 2.87, 22.91], [0.75, 3.55, 17.351], [10.499, 1.722, 23.335], [3.498, 6.97, 23.333], [5.249, 1.399, 21.52], [10.499, 6.973, 23.334], [8.732, 0.053, 17.358], [8.668, 1.44, 13.454], [2.144, 5.613, 17.614], [8.747, 9.375, 21.322], [6.888, -0.055, 19.552], [10.546, 0.09, 19.641], [4.017, 3.183, 19.408], [3.501, 5.538, 19.746], [8.748, 6.65, 21.519], [2.739, 8.028, 15.004], [5.193, 2.602, 17.078], [1.162, 9.149, 15.557], [3.482, 3.469, 14.861], [4.302, 6.528, 15.948], [10.734, 5.633, 16.805], [6.998, 0.285, 21.81], [0.273, 7.441, 16.166], [1.218, 10.019, 17.389], [10.498, 9.414, 23.276], [1.75, 8.12, 22.907], [5.248, 9.372, 21.326], [1.75, 1.402, 21.52], [7.158, 1.293, 17.874], [10.628, 1.33, 17.944], [5.25, 4.123, 21.325], [7.0, 1.72, 23.336], [7.0, 9.411, 23.282], [5.249, 8.118, 22.909], [10.505, 4.858, 19.628], [8.749, 1.401, 21.519], [3.498, 0.285, 21.811], [1.428, 2.863, 15.497], [1.748, 6.65, 21.518], [5.15, 9.366, 19.141], [10.498, 5.536, 21.811], [5.25, 2.869, 22.908], [3.061, 5.924, 13.948], [5.236, 4.793, 17.978], [7.833, 1.535, 11.232], [5.651, 3.881, 16.951], [6.819, 5.222, 19.767], [0.893, 4.686, 12.54], [7.216, 1.564, 15.865], [8.72, 8.694, 19.025], [6.869, 6.686, 16.285], [7.637, 3.401, 14.218], [5.816, 7.701, 18.243], [0.339, 7.703, 19.114], [8.822, 5.486, 17.546], [10.063, 9.49, 14.564], [10.419, 1.545, 15.855], [4.815, 1.047, 15.076], [3.357, 6.854, 14.998]]}, "run_times": ["melt and quench of 2 cells with the learned potential PET-MAD, 64 runs (161 atoms): 2,542 to 6,473 s each on 4 vCPUs (AMD EPYC, Intel Xeon).", "r²SCAN relaxation, 127 runs (161 atoms): 115 to 875 s each on 16 vCPUs (AMD EPYC, Intel Xeon).", "HSE06 single point, 4 runs (161 atoms): 391 to 465 s each on 16 vCPUs (AMD EPYC)."]}